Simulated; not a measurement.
{"stack_from_the_bottom_up": "TaC(001) | Ru(0001)", "subject": "The electrical resistance and the adhesion of a clean, sharp join of two conductors, as at the floor of a via in a chip's wiring.", "series": ["Sharp joins with TaC(001) (what changes is the other conductor, and with it the match of the lattices)", "Sharp joins with Ru(0001) (what changes is the other conductor, and with it the match of the lattices)"], "method": {"structure": "Plane-wave PAW r²SCAN in our DFT code, at 0 K, with a smooth cutoff centred on 450 eV and no spin–orbit coupling. The slab has 55 atoms and 31 Å², with vacuum beyond it and a dipole correction. Its crystals share one plane lattice, at which each bulk was relaxed along the normal. Each lead's outer planes keep that bulk's spacing, and the upper ones move as one block. The rest was relaxed with 28 k-points in the plane and 0.2 eV of Gaussian smearing, without spin.", "search": "The learned potentials PET-MAD-XS and PET-MAD proposed forms, in 360 relaxations and short anneals. Those varied each crystal's translation and twin, and the number of each lead's atoms at its face (by whole formula units), which come from or go to its bulk. 2 of 2 independent searches ended within 0.01 J/m² of PET-MAD's lowest. r²SCAN relaxed 5 forms, and the lowest that kept both leads' crystals whole is given, whose start PET-MAD had put 0.03 J/m² over its own. The faces, their terminations and orientation, and the repeat were chosen, and not searched. The interfaces were kept sharp, so mixing and reaction weren't tried.", "resistance": "Landauer transmission at zero bias between two semi-infinite perfect crystals, from plane-wave PAW DFT in our DFT code, in r²SCAN, PBEsol, LAK (the meta-GGA of Lebeda, Aschebrock and Kümmel) and PBEsol+SOC (with spin–orbit coupling), all on one structure. The junction's potential comes from a slab of 115 atoms, with about 15 Å or more of each crystal, k-points that span 38 Å or more, a Gaussian smearing of 0.1 eV and no search for lower electronic states. Each crystal's potential comes from a bulk run of its own. The plane waves fade out smoothly around 450 eV in r²SCAN, 390 eV in PBEsol, 570 eV in LAK and 390 eV in PBEsol+SOC. The conductance per area, G, is averaged over the electrons' energies at 300 K, with the atoms at rest, and is summed over 156 inequivalent k-points in r²SCAN, on a fixed mesh of 22×14. With G₁ and G₂ the perfect crystals' ballistic conductances, the specific resistance is 1/G − (1/G₁ + 1/G₂)/2, a formula that takes the arriving electrons' directions to be randomised. 1 fΩ m² is 10⁻¹⁵ Ω m².", "adhesion": "The work of adhesion parts two materials. A bare lead is left with a perfect, pure face, for which any atoms come from or go to its bulk. Each half keeps the stack's plane lattice, and was shaken and relaxed by r²SCAN, with no search for reconstructions. The energies are single points with 56 k-points and 0.15 eV of smearing, extrapolated to none, each with a search for lower electronic states, which tries other magnetic orders in r²SCAN only. PBEsol and RPBE use r²SCAN's structures, scaled evenly to their own mean volume of the two leads."}, "checks_and_errors": {"resistance": "This method missed its lab check. On sharp joins of 27 pairs of elemental metals, the main method differed from the resistances measured in cold, mostly sputtered multilayers by a factor of 1.8 on average, with 16 too high, and several off by over threefold. A magnet counted by a quarter of the sum of its two spins' resistances. Without the 4 pairs that mix most in those samples the mean factor was 1.6. Where two pairs' measurements differ by over 75%, it ordered them rightly 83% of the time. Through a layer of h-BN it was many orders of magnitude under the one measurement, whose transferred sheet may not have been in clean contact. We found no usable measurement for a conducting liner, a residue or a compound's join. As a second code, SIESTA with TBtrans repeated 88 of our smaller junctions in PBEsol, on the same structures and by the same formula. Of those, 53 had a liner or residue, and 81 were drawn at random. It gave no result on 2 more. It hadn't finished 2 more. Our DFT code's whole resistance differed from SIESTA's by a median 1.9%, and by at most 17%.", "adhesion": "Works of adhesion missed our lab check, on 12 similar pairs, nearly all with Cu. Clean cells at 0 K differed from the measurements, most of which were made hot, by 99% of their size on average (10 too high).", "our_tests_of_these_stacks": "In 12 stacks, longer leads with refined k-points moved the resistance by under 4%, but by 9% through graphene. In eight, denser k-points moved the work by under 1%. Relaxing 4 Å more of each lead moved the work by up to 3%, and the resistance by up to 4% in six joins and by 5, 9 and 21% through three crystalline films. In 12 joins drawn at random, a search of twice the effort from another seed found a form over 0.01 J/m² lower once, by 0.02 J/m². Another orientation can change both values far more. ", "limits": "A real join is often rough, mixed or contaminated. A small repeat has no widely spaced misfit dislocations, and fixes the crystals' orientation and strain."}, "layers_in_r²SCAN": {"lower TaC": {"crystal": "rock salt", "surface_cells": 3, "principal_strains_in_the_plane_percent": [2.5, 0.5], "strain_along_the_normal_percent": -0.5}, "upper Ru": {"crystal": "hcp", "surface_cells": 5, "principal_strains_in_the_plane_percent": [-0.5, -2.4], "strain_along_the_normal_percent": 0.8, "least_angle_between_its_closest_rows_of_metal_atoms_and_those_of_the_crystal_below_deg": 14}, "atoms_added_to_the_lower_and_the_upper_lead's_perfect_face": [0, 0]}, "resistance": {"by_method": {"r²SCAN": {"specific_resistance_fOhm_m2": 1.08, "conductance_per_fOhm_m2": 0.5286, "perfect_crystal's_ballistic_conductance_per_fOhm_m2": {"lower TaC": 0.952, "upper Ru": 1.72}, "percent_of_channels_reflected": {"lower TaC": 44.5, "upper Ru": 69.2}, "percent_that_must_reflect_for_want_of_a_channel_at_the_same_wavevector_of_this_cell": {"lower TaC": 2.0, "upper Ru": 46.0}, "change_in_the_resistance_on_every_other_k_point_percent": -3.2}, "PBEsol": {"specific_resistance_fOhm_m2": 1.09, "conductance_per_fOhm_m2": 0.5231, "perfect_crystal's_ballistic_conductance_per_fOhm_m2": {"lower TaC": 0.947, "upper Ru": 1.71}, "percent_of_channels_reflected": {"lower TaC": 44.8, "upper Ru": 69.3}, "percent_that_must_reflect_for_want_of_a_channel_at_the_same_wavevector_of_this_cell": {"lower TaC": 2.0, "upper Ru": 46.0}, "change_in_the_resistance_on_every_other_k_point_percent": -2.5}, "LAK": {"specific_resistance_fOhm_m2": 1.05, "conductance_per_fOhm_m2": 0.5356, "perfect_crystal's_ballistic_conductance_per_fOhm_m2": {"lower TaC": 0.955, "upper Ru": 1.73}, "percent_of_channels_reflected": {"lower TaC": 43.9, "upper Ru": 69.0}, "percent_that_must_reflect_for_want_of_a_channel_at_the_same_wavevector_of_this_cell": {"lower TaC": 2.0, "upper Ru": 46.0}, "change_in_the_resistance_on_every_other_k_point_percent": -3.5}, "PBEsol+SOC": {"specific_resistance_fOhm_m2": 1.1, "conductance_per_fOhm_m2": 0.5182, "perfect_crystal's_ballistic_conductance_per_fOhm_m2": {"lower TaC": 0.944, "upper Ru": 1.69}, "percent_of_channels_reflected": {"lower TaC": 45.1, "upper Ru": 69.3}, "percent_that_must_reflect_for_want_of_a_channel_at_the_same_wavevector_of_this_cell": {"lower TaC": 2.0, "upper Ru": 45.0}, "change_in_the_resistance_on_every_other_k_point_percent": -2.0}}, "range_across_methods_as_percent_of_their_mean": 4.6, "what_it_adds_to_a_via_of_10_by_10_nm_in_r²SCAN_ohm": 10.8, "specific_resistance_if_the_join_scattered_every_electron_at_random_from_r²SCAN's_leads_fOhm_m2": 0.816}, "adhesion": {"lower TaC | upper Ru": {"work_of_adhesion_J_m2": {"r²SCAN": 3.12, "PBEsol": 3.48, "RPBE": 2.51}, "work_functions_of_the_parted_faces_in_r²SCAN_eV": {"lower half": 3.6, "upper half": 5.02}}}, "other_low_forms": [{"r²SCAN_energy_over_the_given_form_J_m2": 0.022, "r²SCAN_specific_resistance_fOhm_m2": 1.17}], "with_copper_for_comparison": {"TaC(001) | Cu(111)": {"specific_resistance_fOhm_m2": {"r²SCAN": 1.37, "PBEsol": 1.37, "LAK": 1.36, "PBEsol+SOC": 1.38}, "work_of_adhesion_J_m2": {"r²SCAN": 1.91, "PBEsol": 2.16, "RPBE": 1.34}}, "Cu(111) | Ru(0001)": {"specific_resistance_fOhm_m2": {"r²SCAN": 1.05, "PBEsol": 1.06, "LAK": 1.04}, "work_of_adhesion_J_m2": {"r²SCAN": 3.33, "PBEsol": 3.56, "RPBE": 2.57}}}, "bonds_and_charges_in_r²SCAN": {"lower TaC | upper Ru": {"spacing_of_the_two_first_layers_A": 2.21, "their_ranges_of_heights_A": [0.33, 0.38], "pairs_of_the_two_materials": {"C-Ru": {"shortest_A": 2.13, "within_2.65_A": {"per_nm2": 13.0, "mean_A": 2.3}}, "Ta-Ru": {"shortest_A": 2.55, "within_3.48_A": {"per_nm2": 35.8, "mean_A": 2.92}}}, "atoms_at_the_interface": {"lower TaC": {"C": {"atoms": 3, "mean_bader_charge_e": -1.75}, "Ta": {"atoms": 3, "mean_bader_charge_e": 1.86}}, "upper Ru": {"Ru": {"atoms": 5, "mean_bader_charge_e": -0.07}}}}, "the leads' deeper relaxed planes": {"lower TaC": {"C": {"atoms": 6, "mean_bader_charge_e": -2.0}, "Ta": {"atoms": 6, "mean_bader_charge_e": 2.0}}, "upper Ru": {"Ru": {"atoms": 10, "mean_bader_charge_e": 0.01}}}, "net_bader_charge_e_per_nm2": {"lower TaC": 0.9, "upper Ru": -0.9}}, "structure": {"about": "The relaxed slab. Its first 12 atoms and its next 10 are perfect crystal, which the lower and the upper lead continue.", "cell_A": [[4.5729, 0.0, 0.0], [-2.2864, 6.7267, 0.0], [0.0, 0.0, 33.0]], "atoms_A": [["C", 2.286, 0.0, 8.719], ["C", 0.0, 2.242, 8.719], ["C", 2.286, 4.484, 8.719], ["Ta", 0.0, 0.0, 8.719], ["Ta", 2.286, 2.242, 8.719], ["Ta", 0.0, 4.484, 8.719], ["C", 0.0, 0.0, 6.5], ["C", 2.286, 2.242, 6.5], ["C", 0.0, 4.484, 6.5], ["Ta", 2.286, 0.0, 6.5], ["Ta", 0.0, 2.242, 6.5], ["Ta", 2.286, 4.484, 6.5], ["Ru", 2.114, 4.936, 24.033], ["Ru", -0.172, 6.282, 24.033], ["Ru", -0.172, 0.9, 24.033], ["Ru", 2.114, 2.246, 24.033], ["Ru", -0.172, 3.591, 24.033], ["Ru", 0.583, 4.936, 26.18], ["Ru", -1.704, 6.282, 26.18], ["Ru", 2.869, 0.9, 26.18], ["Ru", 0.583, 2.246, 26.18], ["Ru", 2.869, 3.591, 26.18], ["C", -2.248, 6.708, 15.355], ["C", 2.236, 2.242, 15.61], ["C", 0.038, 4.505, 15.356], ["Ta", -0.016, 6.705, 15.285], ["Ta", -0.102, 2.242, 15.336], ["Ta", 2.27, 4.509, 15.285], ["C", 2.276, 0.001, 13.121], ["C", -0.006, 2.243, 13.147], ["C", 2.276, 4.484, 13.121], ["Ta", -0.003, 0.017, 13.155], ["Ta", 2.267, 2.243, 13.18], ["Ta", -0.003, 4.467, 13.155], ["C", 4.568, -0.001, 10.943], ["C", 2.283, 2.242, 10.959], ["C", -0.005, 4.486, 10.944], ["Ta", 2.281, 0.005, 10.912], ["Ta", -0.002, 2.242, 10.911], ["Ta", 2.28, 4.479, 10.912], ["Ru", 0.496, 4.888, 17.404], ["Ru", -1.792, 6.333, 17.402], ["Ru", 2.839, 0.983, 17.647], ["Ru", 0.599, 2.247, 17.785], ["Ru", 2.84, 3.513, 17.649], ["Ru", 2.094, 4.951, 19.689], ["Ru", -0.192, 6.27, 19.689], ["Ru", -0.182, 0.868, 19.743], ["Ru", 2.122, 2.247, 19.841], ["Ru", -0.182, 3.626, 19.743], ["Ru", 0.58, 4.949, 21.886], ["Ru", -1.707, 6.272, 21.886], ["Ru", 2.863, 0.883, 21.899], ["Ru", 0.569, 2.247, 21.899], ["Ru", 2.863, 3.611, 21.898]]}, "run_times": ["r²SCAN relaxation of a bulk crystal, in our DFT code (2 atoms): 11 s on 16 vCPUs (Intel Xeon).", "r²SCAN relaxation of a bulk crystal, in our DFT code (2 atoms): 7 s on 8 vCPUs (AMD EPYC).", "r²SCAN relaxation of the bulk crystals on their common plane lattice, in our DFT code (2 atoms): 24 s on 16 vCPUs (AMD EPYC).", "search for the stack's forms with the learned potentials PET-MAD-XS and PET-MAD, 2 runs (55 atoms): 252 to 302 s each on 16 vCPUs (AMD EPYC).", "r²SCAN relaxation of the stack, in our DFT code, 5 runs (54 to 55 atoms): 330 to 1,197 s each on 16 vCPUs (Intel Xeon).", "r²SCAN single point of a strained bulk crystal, in our DFT code (2 atoms): 36 s on 16 vCPUs (Intel Xeon).", "r²SCAN single point, in our DFT code, 4 runs (25 to 55 atoms): 189 to 2,406 s each on 16 vCPUs (AMD EPYC, Intel Xeon).", "r²SCAN relaxation of one of the parted halves, in our DFT code, 2 runs (25 to 30 atoms): 36 to 90 s each on 16 vCPUs (AMD EPYC, Intel Xeon).", "PBEsol relaxation of a bulk crystal, in our DFT code (2 atoms): 18 s on 16 vCPUs (Intel Xeon).", "PBEsol relaxation of a bulk crystal, in our DFT code (2 atoms): 10 s on 8 vCPUs (AMD EPYC).", "PBEsol single point, in our DFT code, 3 runs (25 to 55 atoms): 187 to 758 s each on 16 vCPUs (AMD EPYC, Intel Xeon).", "RPBE relaxation of a bulk crystal, in our DFT code (2 atoms): 14 s on 16 vCPUs (Intel Xeon).", "RPBE relaxation of a bulk crystal, in our DFT code (2 atoms): 7 s on 8 vCPUs (AMD EPYC).", "RPBE single point, in our DFT code, 3 runs (25 to 55 atoms): 97 to 401 s each on 16 vCPUs (AMD EPYC).", "r²SCAN transmission in our DFT code, 2 runs (115 atoms): 790 to 1,747 s each on 32 vCPUs (AMD EPYC, Intel Xeon).", "PBEsol transmission in our DFT code (115 atoms): 420 s on 32 vCPUs (AMD EPYC).", "LAK transmission in our DFT code (115 atoms): 602 s on 32 vCPUs (AMD EPYC).", "PBEsol+SOC transmission in our DFT code (115 atoms): 183 s on one H100."]}